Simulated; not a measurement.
{"reaction": "TiMe → Ti + Me", "what": "Loss of Me from methyltitanium as a radical, in the gas", "ligands": {"Me": "methyl"}, "about": "Each species is calculated as one uncharged molecule in vacuum, in its lowest form found, whatever its form in a real solid, liquid or vapour. Molecules are chosen to fill series, and some have never been made.", "series": ["Loss of Me from MMe as a radical, in the gas", "Loss of X from TiX as a radical, in the gas", "Loss of Me from TiMeₙ as a radical, in the gas"], "method": {"program": "The DFT code, in Gaussian basis sets, with all electrons and scalar relativity (X2C).", "structures": "Shapes, conformers and spins were searched with the learned potential OrbMol-v2. The lowest few of each spin were then relaxed in PBE0-D3(BJ), which also gave the harmonic vibrations. That used x2c-TZVPPall on C and H, and the energies' basis on other atoms.", "energies": "Single points on those structures, each with a search for lower electronic states, in x2c-TZVPPall (quadruple zeta from K on) with added diffuse functions, and with no counterpoise correction. Open shells are unrestricted, and so is a singlet where that lowers it. Each species has the spin that is lowest in ωB97M-V, which is the main method. ωB97M(2) is a double hybrid. Its second-order term can fail badly for a partly filled d shell, above all in the first row.", "CCSD(T)": "On restricted Hartree–Fock orbitals, in x2c-TZVPPall, plus MP2's change on going to x2c-QZVPPall with added diffuse functions. Hf to Hg instead have cc-pwCVTZ-PP and cc-pwCVQZ-PP, with core potentials. The valence is correlated, with any shells just under it, and the rest is frozen. It isn't extrapolated to a complete basis.", "thermal_terms": "An ideal gas at 1 bar, of rigid rotors with PBE0-D3(BJ)'s unscaled harmonic vibrations. The entropy of modes under about 100 cm⁻¹ is damped by Grimme's formula. Only one conformer counts, so entropies and free energies of floppy molecules are rough. All the methods share these terms, and the spin–orbit shift.", "charges_and_bond_orders": "Intrinsic charges and spin populations come from the DFT code's own form of intrinsic atomic orbitals, and bond orders are Wiberg–Mayer indices in similar orbitals.", "spin_orbit_coupling": "Only degenerate radicals' first-order lowering is counted, from their PBE0 orbitals, or for a free atom from the DFT code's built-in PBE atom."}, "check_against_measurements": "On 30 measured transition metals' bond enthalpies (nearly all to F, Cl or methyl, and none of them to Zr or Hf), ωB97M-V is off by a mean of 18 kJ/mol (4.8%), and passes the marks that were set beforehand. Its changes between like molecules are 23% off, and 47 of the 49 clear ones have the right sign. The other methods' mean errors are PBE0-D3(BJ) 3.7%, r²SCAN-D4 6.2%, ωB97M(2) 5.3%, CCSD(T) 3.8% on 25. CCSD(T)'s leaves out 1 case with a free Cu atom or opposed spins, withheld by a rule made after this check showed that such values can be far off.", "check_of_the_search": "Of 139 random reactions that were searched again, with 2.5 times the effort and other random starts, 0 of 263 species and 2 of 32 saddles came out over 4 kJ/mol lower. The largest fall in a barrier was 41 kJ/mol (13%). The reaction enthalpies moved by a mean of 0.1 kJ/mol (0.04%). That leaves out 1 whose repeat hadn't ended.", "doubts": ["Some of these results are doubtful; see the notes after them."], "products_less_reactants": {"enthalpy_at_298_K_kJ_per_mol": {"ωB97M-V": 209.6, "PBE0-D3(BJ)": 246.5, "r²SCAN-D4": 265.0, "ωB97M(2)": 205.0, "CCSD(T)": 195.2}, "agreement": "The 5 values agree on its sign. They span 70 kJ/mol, or 33% of ωB97M-V's.", "its_parts_kJ_per_mol": {"ωB97M-V electronic energy": 214.4, "spin–orbit shift": -2.8, "PBE0-D3(BJ) zero-point energy": -7.7, "heating to 298 K": 5.8}, "PBE0-D3(BJ)_entropy_at_298_K_J_per_mol_K": 113, "ωB97M-V_Gibbs_energy_at_1_bar_kJ_per_mol": {"298 K": 176, "500 K": 152, "700 K": 129}, "D3(BJ)_dispersion's_part_of_PBE0's_value_kJ_per_mol": 4.0}, "the_broken_bond_in_PBE0-D3(BJ)": {"ligand": "Me", "distances_Å": {"Ti–C": 2.107}, "bond_order": 0.84, "relaxed_force_constant_N_per_m": 167, "ligand's_intrinsic_charge_e": -0.46, "ligand's_Bader_charge_e": -0.6, "electronic_energy_to_part_the_unrelaxed_fragments_kJ_per_mol": 287, "their_relaxation_afterwards_kJ_per_mol": {"the rest": 0, "the ligand": -37}}, "ceilings_on_the_rate": {"method": "A rough ceiling, as no path was searched: the equilibrium constant, times the rate at which the two products would rejoin if every collision of hard spheres 5 Å across did so, and at most kT/h. A barrier to rejoining, a change of spin or the need to line up makes the real rate lower, perhaps by powers of ten. It's the forward rate alone, in the high-pressure limit, so a small molecule at a reactor's pressure can be far slower, and a surface far faster. The rates aren't checked against measurements, and an error of 10 kJ/mol changes one 8-fold at 300 °C. The methods share their entropies, whose error can be tenfold too, and isn't in the spread.", "200 °C": {"log10_of_the_rate_per_s": {"ωB97M-V": -7.1, "PBE0-D3(BJ)": -11.2, "r²SCAN-D4": -13.2, "ωB97M(2)": -6.6, "CCSD(T)": -5.5}, "spread_across_methods_in_powers_of_ten": 7.7, "in_ωB97M-V": {"set_by": "the products' parting", "ΔH_kJ_per_mol": 211, "log10_of_the_prefactor_of_exp(−ΔH/RT)_per_s": 16.2}}, "300 °C": {"log10_of_the_rate_per_s": {"ωB97M-V": -3.1, "PBE0-D3(BJ)": -6.5, "r²SCAN-D4": -8.2, "ωB97M(2)": -2.7, "CCSD(T)": -1.8}, "spread_across_methods_in_powers_of_ten": 6.4, "in_ωB97M-V": {"set_by": "the products' parting", "ΔH_kJ_per_mol": 211, "log10_of_the_prefactor_of_exp(−ΔH/RT)_per_s": 16.2}}, "400 °C": {"log10_of_the_rate_per_s": {"ωB97M-V": -0.3, "PBE0-D3(BJ)": -3.1, "r²SCAN-D4": -4.6, "ωB97M(2)": 0.1, "CCSD(T)": 0.8}, "spread_across_methods_in_powers_of_ten": 5.4, "in_ωB97M-V": {"set_by": "the products' parting", "ΔH_kJ_per_mol": 211, "log10_of_the_prefactor_of_exp(−ΔH/RT)_per_s": 16.1}}}, "species": [{"species": "TiMe", "name": "methyltitanium", "formula": "CH3Ti", "spin": "quartet", "⟨S²⟩_in_ωB97M-V": 3.759, "spins_tried": ["doublet", "quartet"], "electronic_energies_of_other_low_spins_over_this_one_kJ_per_mol": {"broken-symmetry doublet (a mixture of spins, with ⟨S²⟩ = 0.86 in ωB97M-V)": {"ωB97M-V": 19.6, "PBE0-D3(BJ)": 44.7, "r²SCAN-D4": 46.0, "ωB97M(2)": 26.9}}, "starts_relaxed": {"by the learned potential": 34, "by DFT, until clearly higher": 10}, "in_PBE0-D3(BJ)": {"bonds_to_the_centre": [{"ligand": "Me", "count": 1, "distances_Å": {"Ti–C": 2.107}, "bond_order": 0.84, "relaxed_force_constant_N_per_m": 167, "ligand's_intrinsic_charge_e": -0.46}], "centre's_charge_e": {"intrinsic": 0.46, "Bader": 0.6}, "centre's_intrinsic_spin_population": 3.04, "dipole_moment_D": 1.95, "highest_filled_level_eV": -4.61, "orbital_gap_eV": 3.07, "zero_point_energy_kJ_per_mol": 85.9, "entropy_at_298_K_J_per_mol_K": 261, "strongest_harmonic_infrared_bands_[cm⁻¹,km/mol]": [[392, 16], [496, 38], [1126, 13], [2984, 12], [3072, 15]], "atoms_Å": "Ti 0.000 0.000 0.000; C 0.843 -0.557 1.849; H 0.934 -1.648 1.930; H 1.845 -0.127 1.973; H 0.223 -0.210 2.687"}}, {"species": "Ti", "name": "titanium atom", "formula": "Ti", "spin": "triplet", "⟨S²⟩_in_ωB97M-V": 2.002, "spins_tried": ["singlet", "triplet", "quintet"], "electronic_energies_of_other_low_spins_over_this_one_kJ_per_mol": {"quintet": {"ωB97M-V": 51.4, "PBE0-D3(BJ)": 6.4, "r²SCAN-D4": -27.8, "ωB97M(2)": 74.5}, "broken-symmetry singlet (a mixture of spins, with ⟨S²⟩ = 1.00 in ωB97M-V)": {"ωB97M-V": 45.7, "PBE0-D3(BJ)": 48.2, "r²SCAN-D4": 43.3, "ωB97M(2)": 45.6}}, "in_PBE0-D3(BJ)": {"centre's_intrinsic_spin_population": 2.0, "dipole_moment_D": 0.0, "highest_filled_level_eV": -4.74, "orbital_gap_eV": 2.45, "zero_point_energy_kJ_per_mol": 0.0, "entropy_at_298_K_J_per_mol_K": 180, "atoms_Å": "Ti 0.000 0.000 0.000"}}, {"species": "Me", "name": "methyl radical", "formula": "CH3", "smiles": "[CH3]", "spin": "doublet", "⟨S²⟩_in_ωB97M-V": 0.753}], "notes_on_the_results": {"doubts": ["The methods disagree on the spin of Ti: the quintet is lower in r²SCAN-D4. Every value is for the triplet.", "CCSD(T) is unsure for TiMe, whose T1 diagnostic is 0.042."]}, "run_times": ["search over shapes, conformers and spins, with the learned potential OrbMol-v2, 2 runs (4 to 5 atoms): 14 to 20 s each on 4 vCPUs (AMD EPYC).", "PBE0-D3(BJ) relaxations and vibrations, in the DFT code, 3 runs (1 to 5 atoms): 14 to 492 s each on 4 vCPUs (AMD EPYC, Intel Xeon).", "single points in four functionals, with PBE0's charges and bond orders, in the DFT code, 6 runs (1 to 5 atoms): 15 to 186 s each on 4 vCPUs (AMD EPYC).", "CCSD(T) in a triple-zeta basis, and MP2 in a quadruple-zeta one, in the DFT code, 3 runs (1 to 5 atoms): 4 to 153 s each on 4 vCPUs (AMD EPYC).", "PBE0-D3(BJ) single points of the two unrelaxed fragments, in the DFT code (1 atoms): 12 s on 4 vCPUs (AMD EPYC)."]}